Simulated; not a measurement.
{"formula": "Hf2BBi", "space_group": "R-3m", "property": "electric field gradients and quadrupole couplings", "method": {"name": "r²SCAN", "program": "dft", "known_error": "In our tests on 74 crystals, 83 quadrupole couplings of various elements lay typically 10% from the measured ones, and within 25% four times in five, though small ones can be far off."}, "notes": ["The gradients are for atoms at rest. Vzz is the tensor's principal value of largest size. A coupling is the size of eQVzz/h, for the isotope's tabulated quadrupole moment Q (Stone, IAEA, INDC(NDS)-0833, 2021, and for Bi arXiv:2503.19488). The gradients are calculated with harder PAW data than usual, which can change the gradients at elements other than Bi by about a tenth.", "Spin–orbit coupling is left out, which can move the gradients at and beside Hf and Bi. In our tests it moved some heavy elements' by next to nothing, and Bi's in Bi₂Se₃ by over half."], "caution": "Some of these results are doubtful; see the notes after them.", "values": {"sites": {"Hf": {"Vzz_1e21_V_per_m2": 5.92, "asymmetry": 0.0, "isotope": "177Hf", "quadrupole_coupling_size_MHz": 482, "highest_NQR_line_MHz": 103}, "B": {"Vzz_1e21_V_per_m2": 0.06, "asymmetry": 0.0, "isotope": "11B", "quadrupole_coupling_size_MHz": 0.058, "highest_NQR_line_MHz": 0.029}, "Bi": {"Vzz_1e21_V_per_m2": -60.0, "asymmetry": 0.0, "Vzz_axis": "along c", "isotope": "209Bi", "quadrupole_coupling_size_MHz": 613, "highest_NQR_line_MHz": 102}}}, "structure": {"cell": {"a": 3.532, "c": 21.553}, "sites": [["Hf", "6c", 0, 0, 0.2772], ["B", "3a", 0, 0, 0], ["Bi", "3b", 0, 0, 0.5]], "relaxed_in": "r²SCAN", "starting_structure": "a calculated one from the Alexandria database"}, "ground_state": {"method": "r²SCAN", "program": "dft", "energy_above_hull_meV_per_atom": 47, "magnetic_order": "none"}, "notes_on_the_results": {"notes": ["By Löwdin's projections, Bi's p orbital along the axis of Vzz holds 1.34 electrons, and the two across it 1.08 each on average. These counts move charge from anions to cations, so they compare only between sites with like neighbours, and to about 0.03 electron. In our tests such counts followed large changes of a gradient, but not always those of about 10%.", "At Hf and B, a coarser mesh of k-points may change the gradient by up to a quarter, or by 0.04 × 10²¹ V/m² where it is small.", "The remaining notes are on the crystal's structure and ground state.", "The crystal lies 47 meV per atom above another structure of this formula, one from OQMD in space group P6_3/mmc."]}, "run_times": {"this_property": ["r²SCAN single point with electric field gradients, 2 runs (4 atoms, 800 eV cutoff): 19 s (5,776 k-points) and 2.5 min (16,384 k-points) on 16 vCPUs.", "r²SCAN single point (4 atoms, 2,700 k-points): 23 s on 4 vCPUs (Intel Xeon).", "Together these used 47 vCPU-minutes."]}}